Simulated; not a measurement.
{"material": "HfSSe (Se–Hf–S from the bottom) on HfSe₂, parallel", "series": ["One layer on HfSe₂, parallel, on a common lattice: the upper layer changes", "HfSSe (Se–Hf–S from the bottom) on one layer, parallel, on a common lattice: the lower layer changes"], "method": "Plane-wave PAW DFT in VASP, with static nuclei and a dipole correction, for a free-standing stack. It's relaxed in r²SCAN+rVV10 at 380 eV and 12×12 k-points, and again in each of rev-vdW-DF2, optB86b-vdW and LDA, on that method's own lattice. The layers are strained to one lattice, at which their tensions cancel, so there is no moiré. HSE06-D3(BJ) gives single points on the r²SCAN+rVV10 structures, at 350 eV and 9×9 k-points. Levels are generalised Kohn–Sham ones, on the mesh and the lines of symmetry, or for HSE06 on its mesh and at the main method's edges and valleys. Spin–orbit coupling is left out unless it's named, and starts with spin were tried in r²SCAN+rVV10. Each layer's type of structure is assumed, and it may never have been made in that form. The whole upper layer is shifted along the cell's long diagonal, and at each shift only its mean place in the plane is held. Each stacking keeps its symmetry, which in the hollows is threefold. Barriers and stresses are read from a Fourier series through those energies and slopes. Real bilayers switch by moving their walls, so the barrier gives no coercive field. Where a gap is closed, or so small that the smearing lets charge cross it, those k-points are too few. So unless a doubt says otherwise, the levels there, and any step and moved electrons, are from single points with 30×30 k-points and a smearing of 0.01 eV. Two hollows whose steps are subtracted share those settings. A stacking's energy is also from those points if both it and the first hollow have one. The structures, modes, binding energies, sliding curves and barriers keep the usual settings. The FFT grids are set by hand, so that compared runs share them, and VASP warns wherever one is under its accurate size.", "definitions": "In the eclipsed stacking the facing anions lie over each other, and the hollow ones are a third and two thirds of the cell's long diagonal from it. A stacking's letters are its planes' sites from the bottom, with capitals for the anions and a space between layers. Two layers are parallel if the sites run the same way from the first plane of each to its second. The binding energy is against the layers alone on the same lattice, per area of one interface, and a spacing is between the facing planes of atoms. The potential's step is the electrostatic potential in the vacuum above less that below, and so is positive where the dipole points up. An electron's vacuum level is that much higher below than above. The polarisation is the dipole per area, which is ε₀ times the step. The moved electrons are those that cross the middle of a gap as the layers are put together.", "known_errors": ["Against measurements, r²SCAN+rVV10's mean absolute error, as a share of their mean, is 16% for the steps of BN's and four dichalcogenides' parallel stacks of 2 to 6 layers (chiefly Wang et al., arXiv:2108.07659, and Cao et al., arXiv:2407.20303; 14 values, mostly too low; 18% in changes between like cases, with 13 of 16 the right way; mark met); 2.8% for a BN bilayer's steps up to 1.7 GPa (arXiv:2609.30491; 5 values, mostly too high; 13% in changes between like cases, with 10 of 10 the right way; mark met); 6% for the splittings at K between the layers of WSe₂ (2 values; 36% in changes between like cases, with 1 of 1 the right way; mark met); 7% for bilayers' shear modes (10 values, mostly too low; 29% in changes between like cases, with 4 of 4 the right way; mark met); 6% for their breathing modes (7 values, mostly too low; 48% in changes between like cases, with 5 of 5 the right way; mark met); 51% for a shear wall's width in WS₂ (Weston et al., arXiv:1911.12664, who don't define it; 1 value, too high; mark missed); 0.3% for hexagonal layers' lattice constants, against their bulk crystals' (11 values, mostly too high; 2.2% in changes between like cases, with 53 of 53 the right way; mark met); 1.6% for the distances between layers' middles, against their bulk crystals' (13 values, mostly too high; 3.4% in changes between like cases, with 67 of 67 the right way; mark met). The marks are our own, and were set beforehand.", "Barriers and binding energies weren't checked against measurements. In an early sample of these bilayers, the bridge's energy differs from the RPA's by 6% (40 cases, and 30% at worst) in r²SCAN+rVV10, and by 77% (40 cases, mostly above, and 124% at worst) in HSE06-D3(BJ). Neither the RPA nor HSE06-D3(BJ) has its own spacings, on which that energy depends steeply.", "The LDA has no long-range dispersion. Its binding energies in an early sample of bilayers differ from r²SCAN+rVV10's by 34% (144 cases, mostly below, and 50% at worst).", "In an early sample, Quantum ESPRESSO differs from VASP by 7% (47 cases, mostly below, and at worst −9.9 against +1.9 mV) in the step, and 11% (56 cases, mostly below, and 18% at worst) in the bridge's energy. Each such percentage is the sum of the differences' sizes over the sum of the values'. A later case can differ by more than the sample's worst.", "A Janus layer's own step differs between the codes through Quantum ESPRESSO's potentials, which were made for PBE. In one MoSSe layer its step is 11% under VASP's with PseudoDojo's and 5% over with SG15's, while harder potentials move VASP's by under 2%.", "Band edges and gaps weren't checked against measurements. These methods' gaps, HSE06's included, are usually under a free layer's quasiparticle gap."], "doubts": ["Some of these results are doubtful; see the notes after them."], "layers_from_the_bottom": [{"layer": "HfSe₂", "structure": "octahedral (T)", "r²SCAN+rVV10": {"own_lattice_constant_A": 3.748, "strain_percent": -0.85, "size_of_its_own_step_V": 0.0}}, {"layer": "HfSSe (Se–Hf–S from the bottom)", "structure": "octahedral (T)", "r²SCAN+rVV10": {"own_lattice_constant_A": 3.687, "strain_percent": 0.81, "size_of_its_own_step_V": 0.069}}], "symmetry": "The two hollow stackings aren't related by symmetry, so they can differ in energy, and their dipoles needn't be opposite.", "lattice_constant_A": {"r²SCAN+rVV10": 3.716, "rev-vdW-DF2": 3.703, "optB86b-vdW": 3.698, "LDA": 3.645}, "binding_energy_in_the_lower_hollow_meV_per_A2": {"r²SCAN+rVV10": 17.66, "LDA": 14.14}, "stackings": {"first hollow": {"sites": "AbC AbC", "spacing_A": {"r²SCAN+rVV10": 3.122, "rev-vdW-DF2": 3.018, "optB86b-vdW": 3.025, "LDA": 2.852}, "potential's_step_mV": {"r²SCAN+rVV10": 67.4, "rev-vdW-DF2": 37.5, "optB86b-vdW": 30.5, "LDA": 60.3, "HSE06-D3(BJ)": 62.5}, "upward_force_left_on_the_upper_layer_eV_per_A_per_cell": {"HSE06-D3(BJ)": -0.129}, "electrons_moved_up_1e12_per_cm2": {"r²SCAN+rVV10": [0.13]}, "shear_mode_of_rigid_layers_per_cm": {"r²SCAN+rVV10": 15.1, "optB86b-vdW": 16.1, "LDA": 18.3}, "breathing_mode_of_rigid_layers_per_cm": {"r²SCAN+rVV10": 27.8, "rev-vdW-DF2": 29.3, "optB86b-vdW": 29.0, "LDA": 32.9}, "gap_eV": {"r²SCAN+rVV10": 0.786, "LDA": 0.144, "HSE06": 1.141}, "valence_and_conduction_edges_against_the_vacuum_above_eV": {"r²SCAN+rVV10": [-5.757, -4.971], "LDA": [-5.442, -5.298], "HSE06": [-5.948, -4.807]}, "their_places": {"r²SCAN+rVV10": ["Γ, with 99% and 1% on the layers from the bottom", "M, with 48% and 52% on the layers from the bottom"], "rev-vdW-DF2 with spin–orbit coupling": ["Γ, with 99% and 1% on the layers from the bottom", "M, with 46% and 54% on the layers from the bottom"], "HSE06": ["Γ, with 99% and 1% on the layers from the bottom", "M, with 62% and 38% on the layers from the bottom"]}}, "second hollow": {"sites": "AbC BcA", "energy_over_the_first_hollow_meV_per_cell": {"r²SCAN+rVV10": 22.54, "LDA": 45.21, "HSE06-D3(BJ)": 38.9}, "spacing_A": {"r²SCAN+rVV10": 3.275, "rev-vdW-DF2": 3.193, "optB86b-vdW": 3.197, "LDA": 3.085}, "potential's_step_mV": {"r²SCAN+rVV10": 66.9, "rev-vdW-DF2": 35.6, "optB86b-vdW": 27.9, "LDA": 57.6, "HSE06-D3(BJ)": 61.7}, "upward_force_left_on_the_upper_layer_eV_per_A_per_cell": {"HSE06-D3(BJ)": -0.122}, "electrons_moved_up_1e12_per_cm2": {"r²SCAN+rVV10": [0.12]}, "shear_mode_of_rigid_layers_per_cm": {"r²SCAN+rVV10": 9.6, "optB86b-vdW": 9.2, "LDA": 7.8}, "breathing_mode_of_rigid_layers_per_cm": {"r²SCAN+rVV10": 26.4, "rev-vdW-DF2": 27.4, "optB86b-vdW": 27.3, "LDA": 27.9}, "gap_eV": {"r²SCAN+rVV10": 0.738, "LDA": 0.077, "HSE06": 1.087}, "valence_and_conduction_edges_against_the_vacuum_above_eV": {"r²SCAN+rVV10": [-5.742, -5.004], "LDA": [-5.414, -5.337], "HSE06": [-5.935, -4.849]}, "their_places": {"r²SCAN+rVV10": ["Γ, with 99% and 1% on the layers from the bottom", "M, with 50% and 50% on the layers from the bottom"], "rev-vdW-DF2 with spin–orbit coupling": ["Γ, with 99% and 1% on the layers from the bottom", "M, with 49% and 51% on the layers from the bottom"], "HSE06": ["Γ, with 99% and 1% on the layers from the bottom", "M, with 55% and 45% on the layers from the bottom"]}}, "bridge": {"sites": "midway between the hollows", "energy_over_the_first_hollow_meV_per_cell": {"r²SCAN+rVV10": 25.37, "LDA": 39.14, "HSE06-D3(BJ)": 42.39}, "spacing_A": {"r²SCAN+rVV10": 3.292, "LDA": 3.063}, "potential's_step_mV": {"r²SCAN+rVV10": 68.8, "LDA": 62.0, "HSE06-D3(BJ)": 63.6}, "upward_force_left_on_the_upper_layer_eV_per_A_per_cell": {"HSE06-D3(BJ)": -0.121}}, "eclipsed": {"sites": "AbC CaB", "energy_over_the_first_hollow_meV_per_cell": {"r²SCAN+rVV10": 80.51, "LDA": 88.04, "HSE06-D3(BJ)": 134.82}, "spacing_A": {"r²SCAN+rVV10": 3.741, "rev-vdW-DF2": 3.633, "optB86b-vdW": 3.635, "LDA": 3.52}, "potential's_step_mV": {"r²SCAN+rVV10": 73.8, "rev-vdW-DF2": 47.8, "optB86b-vdW": 40.7, "LDA": 75.8, "HSE06-D3(BJ)": 67.5}, "upward_force_left_on_the_upper_layer_eV_per_A_per_cell": {"HSE06-D3(BJ)": -0.109}}}, "sliding_between_the_hollows": {"change_in_the_step_from_the_first_to_the_second_mV": {"r²SCAN+rVV10": -0.5, "rev-vdW-DF2": -2.0, "optB86b-vdW": -2.6, "LDA": -2.6, "HSE06-D3(BJ)": -0.8}, "half_the_change_in_polarisation_pC_per_m": {"r²SCAN+rVV10": 0.002, "rev-vdW-DF2": 0.009, "optB86b-vdW": 0.012, "LDA": 0.012, "HSE06-D3(BJ)": 0.004}, "methods_agree_on_that_change's_sign": "too small to tell in some", "methods_agree_on_the_lower_hollow": "yes", "barrier_from_the_lower_hollow_meV_per_cell": {"r²SCAN+rVV10": 27.26, "LDA": 46.46}, "barrier_from_the_lower_hollow_meV_per_A2": {"r²SCAN+rVV10": 2.279, "LDA": 4.037}, "barrier_from_the_higher_hollow_meV_per_cell": {"r²SCAN+rVV10": 4.72, "LDA": 1.27}, "largest_shear_stress_out_of_the_lower_hollow_MPa": {"r²SCAN+rVV10": 445.0, "LDA": 706.0}}, "r²SCAN+rVV10_along_the_long_diagonal": {"shift_from_the_eclipsed_stacking_A": [0.0, 1.073, 2.146, 2.682, 3.219, 3.755, 4.291, 5.364], "energy_meV_per_cell": [80.51, 51.94, 0.0, 12.14, 25.37, 26.35, 22.54, 55.33], "spacing_A": [3.741, 3.484, 3.122, 3.195, 3.292, 3.299, 3.275, 3.514], "potential's_step_mV": [73.8, 72.1, 67.4, 67.7, 68.8, 67.7, 66.9, 70.5]}, "r²SCAN+rVV10_structure_in_the_first_hollow": {"cell_A": [[3.2185, -1.8582, 0.0], [3.2185, 1.8582, 0.0], [0.0, 0.0, 24.0]], "fractional_positions": {"Se": "0.0000 0.0000 0.3076; 0.6667 0.6667 0.4386; 0.0000 0.0000 0.5687", "Hf": "0.3333 0.3333 0.3731; 0.3333 0.3333 0.6352", "S": "0.6667 0.6667 0.6924"}}, "notes_on_the_results": {"doubts": ["In LDA the gap in the first hollow is under 0.15 eV, or closed (bands that overlap can show as a negative gap, or as a small positive one). So small a gap is rough, since the k-mesh and the smearing can move it by a few hundredths of an eV or more.", "In rev-vdW-DF2 with spin–orbit coupling and LDA the gap in the second hollow is under 0.15 eV, or closed (bands that overlap can show as a negative gap, or as a small positive one). So small a gap is rough, since the k-mesh and the smearing can move it by a few hundredths of an eV or more."]}, "run_times": ["r²SCAN+rVV10 relaxation in VASP, 15 runs (3 to 6 atoms): 48 to 732 s each on 8 vCPUs (AMD EPYC, Intel Xeon).", "r²SCAN+rVV10 relaxation in VASP, 6 runs (6 atoms): 374 to 652 s each on 16 vCPUs (AMD EPYC, Intel Xeon).", "r²SCAN+rVV10 single point and bands in VASP, 2 runs (6 atoms): 199 to 298 s each on 16 vCPUs (AMD EPYC, Intel Xeon).", "r²SCAN+rVV10 single points in VASP, 2 runs (6 atoms): 393 to 500 s each on 8 vCPUs (AMD EPYC).", "rev-vdW-DF2 relaxation in VASP, 18 runs (3 to 6 atoms): 31 to 1,097 s each on 8 vCPUs (AMD EPYC, Intel Xeon).", "rev-vdW-DF2 single point and bands in VASP, 2 runs (6 atoms): 123 to 235 s each on 8 vCPUs (AMD EPYC).", "rev-vdW-DF2 single point and bands with spin–orbit coupling in VASP, 2 runs (6 atoms): 223 to 276 s each on 16 vCPUs (AMD EPYC).", "rev-vdW-DF2 single points in VASP, 2 runs (6 atoms): 229 to 371 s each on 8 vCPUs (AMD EPYC, Intel Xeon).", "optB86b-vdW relaxation in VASP, 18 runs (3 to 6 atoms): 37 to 1,387 s each on 8 vCPUs (AMD EPYC, Intel Xeon).", "optB86b-vdW single point and bands in VASP, 2 runs (6 atoms): 106 to 126 s each on 8 vCPUs (AMD EPYC, Intel Xeon).", "optB86b-vdW single points in VASP, 2 runs (6 atoms): 201 to 349 s each on 8 vCPUs (AMD EPYC).", "LDA relaxation in VASP, 18 runs (3 to 6 atoms): 20 to 902 s each on 8 vCPUs (AMD EPYC, Intel Xeon).", "LDA single point and bands in VASP, 2 runs (6 atoms): 112 to 356 s each on 8 vCPUs (AMD EPYC).", "LDA single point and bands in VASP, 2 runs (6 atoms): 50 to 52 s each on 32 vCPUs (AMD EPYC).", "LDA single points in VASP, 2 runs (6 atoms): 169 to 279 s each on 8 vCPUs (AMD EPYC, Intel Xeon).", "HSE06-D3(BJ) single point in VASP, 4 runs (6 atoms): 545 to 1,077 s each on 32 vCPUs (AMD EPYC).", "r²SCAN+rVV10 single points with spin in VASP, 2 runs (6 atoms): 570 to 599 s each on 8 vCPUs (AMD EPYC, Intel Xeon).", "r²SCAN+rVV10 single points of the layers, together and alone, in VASP, 2 runs (6 atoms): 237 to 257 s each on 8 vCPUs (AMD EPYC)."]}